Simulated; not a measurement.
{"formula": "Ba4YPt3O12", "space_group": "C2/m", "property": "magnetic moments under pressure", "method": {"name": "r²SCAN, from cells of slightly less and more volume with the shape and atoms relaxed, at 0 K", "program": "dft", "known_error": "In our tests of r²SCAN on three strongly magnetic metals, the net moment's fall with pressure was within 12% of the measured one in two of them, but three times too small in YFe₂, and in 29 crystals whose d ln m/d ln V was 1 or more, another meta-GGA found no magnetic order in half, and typically differed by a factor of two in the rest."}, "notes": ["The values leave out spin–orbit coupling.", "The remaining notes are on the crystal's structure and ground state.", "Without a U, r²SCAN can turn an insulating oxide or halide with moments into a metal.", "r²SCAN can give a metal moments that are too large, or that the real one lacks, and can choose the wrong order."], "caution": "The crystal's structure or ground state is in some doubt; see the notes after the results.", "values": {"log_moment_slope_with_log_volume": 0.35, "hydrostatic_bulk_modulus_GPa": 108}, "structure": {"cell": {"a": 10.168, "b": 5.848, "c": 11.058, "beta": 113.29}, "sites": [["Ba", "4i", 0.1308, 0, 0.3726], ["Ba", "4i", 0.2759, 0, 0.8643], ["Y", "2a", 0, 0, 0], ["Pt", "2d", 0, 0.5, 0.5], ["Pt", "4i", 0.4314, 0, 0.2336], ["O", "4i", 0.2361, 0, 0.0958], ["O", "4i", 0.3768, 0, 0.6061], ["O", "8j", 0.0101, 0.2581, 0.8594], ["O", "8j", 0.1128, 0.2773, 0.6452]], "relaxed_in": "r²SCAN", "starting_structure": "a guess, made by putting other elements into another crystal's structure, and relaxing or resizing it with learned potentials"}, "ground_state": {"method": "r²SCAN", "program": "dft", "energy_above_hull_meV_per_atom": 7, "magnetic_order": "ferromagnetic", "kind_of_order_is_decided_in_this_method": false}, "notes_on_the_results": {"notes": ["With 2% less and more volume (steps of 0.02 in ln V), and the shape and atoms relaxed, in the same magnetic order, the pressure changes by +2.25 and −2.05 GPa, which is a bulk modulus of 108 GPa. Each 1% of volume changes a by 0.42%, b by 0.39% and c by 0.28%, and the angles too.", "The integral of the spin density's size, which is 0.05 μB per atom, changes by −0.71% when squeezed and by +0.70% when stretched, so d ln m/d ln V is 0.35. The net moment changes by −0.005 and +0.005 μB per formula unit.", "The remaining notes are on the crystal's structure and ground state.", "The magnetic order is undecided, since a rougher run with opposed spins, which are slight within the atomic spheres, ended near or below parallel spins and wasn't followed up.", "The ground state's Fermi level lies about 0.2 eV below a gap of about 2.3 eV, with 1 hole between them for every 20 atoms. A functional without exact exchange, or a high symmetry, can spread out a carrier that the real crystal traps."]}, "run_times": {"this_property": ["r²SCAN relaxation in a fixed cell, 7 runs (20 atoms, 324 k-points, spin-polarised): from 75 s (3 steps) to 2.3 min (5 steps) on 16 vCPUs (AMD EPYC), summing to 12 min."]}}